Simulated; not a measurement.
{"formula": "LaAuSb2", "space_group": "P4/nmm", "property": "sound speeds, the Debye temperature, and rough estimates of the thermal conductivity", "method": {"name": "Christoffel's equation for sound, starting from the crystal as relaxed in vdW-DF2", "program": "VASP 6.6.1", "in_general": "The elastic constants, from strained cells in the ground state's own method, give the speeds and the Debye temperature. Cahill's model gives the conductivity of a glass, and Slack's formula a rough one for the crystal, with no scattering calculated and the anharmonicity guessed from Poisson's ratio. In our test on 51 measured crystals, with r²SCAN's elastic constants, Slack's was typically off by a factor of 2.6, either way. The ground state's own program gives the stresses. Our own scripts fit the elastic constants to them, and apply the published formulas."}, "values": {"longitudinal_sound_speed_of_a_polycrystal_in_km/s": null, "shear_sound_speed_of_a_polycrystal_in_km/s": null, "Debye_mean_of_the_sound_speeds_in_km/s": null, "highest_sound_speed_in_any_direction_in_km/s": null, "lowest_sound_speed_in_any_direction_in_km/s": null, "acoustic_impedance_of_a_polycrystal_in_MRayl": null, "Debye_temperature_from_the_elastic_constants_in_K": null, "least_lattice_thermal_conductivity_at_300_K_by_Cahill's_model_in_W/(m_K)": null, "lattice_thermal_conductivity_at_300_K_by_Slack's_formula_in_W/(m_K)": null}, "structure": {"origin_choice": 2, "cell": {"a": 4.701, "c": 10.745}, "sites": [["La", "2c", 0.25, 0.25, 0.2504], ["Au", "2a", 0.75, 0.25, 0], ["Sb", "2b", 0.75, 0.25, 0.5], ["Sb", "2c", 0.25, 0.25, 0.8215]], "relaxed_in": "vdW-DF2", "starting_structure": "a measured one from the Crystallography Open Database"}, "notes_on_the_results": {"notes": ["Sound, from the elastic constants by VASP's vdW-DF2: not settled, since a strained cell's calculation failed."]}, "run_times": {"this_calculation": ["The learned potential PET-OMat, finite-difference Hessian to precondition DFT's relaxation (8 atoms): 10 s on 4 vCPUs (AMD EPYC).", "VASP, vdW-DF2 relaxation in a fixed cell for the elastic constants, unfinished (8 atoms, 1,575 k-points): 6.0 h on 16 vCPUs (Intel Xeon).", "Together these used 96 vCPU-hours."]}}